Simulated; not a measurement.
{"formula": "GdReB4", "space_group": "Pbam", "property": "orbital make-up of the electronic states", "method": {"name": "r²SCAN, with Löwdin's projections of the states", "program": "our DFT code", "known_error": "In our tests on 61 crystals, our DFT code and VASP agreed within 0.05 eV on a centre and 1 point on a share nine times in ten, but another choice of orbitals often changes a share by 10 to 60% of itself, and typically moves a centre by 0.1 eV, or by 0.3 for an early metal's d and 0.7 for a metal's p."}, "notes": ["Our DFT code projects the states on free atoms' orbitals, made orthogonal by Löwdin's method, and our own script averages over energy, so counts and shares are approximate.", "A shell's centre is the mean energy of the middle 80% of its filled states, over all its element's atoms, and its marks are the means around their 10% and 90% points. Its count includes its share of the bonds, so a formally empty shell has one too.", "r²SCAN puts Gd's filled 4f states about 3 eV too high, and its empty ones too low.", "Energies are from the Fermi level, and states are counted down to −12 eV, or −17 for Gd 5d and B 2p. A shell may have gaps between its marks, so its centre is a mean and needn't be a level. Weight in a distant band can pull a mark far out, and the centre too.", "Densities of states are of both spins, and are converged to about 5%, except beside narrow peaks and in dips. Those at the Fermi level are averaged over about 0.1 eV, so beside a steep edge they take in its tail.", "The rest of the states lies in shells that aren't named, such as most elements' outer s, or in no orbital, as between the atoms. Most metals' empty p shells aren't projected on, so their neighbours' counts and shares take in part of that weight.", "The d shell of Gd is wide enough to take in part of the neighbours' states, so its weight in the filled states and at the Fermi level can be too high.", "These states are calculated without spin–orbit coupling, which would split Gd 4f and Re 5d.", "The remaining notes are on the crystal's structure and ground state.", "r²SCAN can choose the wrong magnetic order in a metal."], "caution": "The crystal's structure or ground state is in some doubt; see the notes after the results.", "structure": {"cell": {"a": 5.99, "b": 11.589, "c": 3.626}, "sites": [["Gd", "4g", 0.1254, 0.1505, 0], ["Re", "4g", 0.1312, 0.4135, 0], ["B", "4h", 0.0235, 0.6912, 0.5], ["B", "4h", 0.1133, 0.5468, 0.5], ["B", "4h", 0.1381, 0.9683, 0.5], ["B", "4h", 0.2149, 0.8159, 0.5]], "relaxed_in": "r²SCAN", "starting_structure": "a calculated one from the Materials Project"}, "values": {"filled_shells": {"Gd 5d": {"electrons_per_atom": 2.1, "centre_eV": -4.3, "lower_mark_eV": -9.9, "upper_mark_eV": -1.3}, "Gd 4f": {"electrons_per_atom": 7.1, "centre_eV": -4.66, "lower_mark_eV": -4.8, "upper_mark_eV": -4.4}, "Re 5d": {"electrons_per_atom": 5.7, "centre_eV": -3.63, "lower_mark_eV": -7.7, "upper_mark_eV": -0.9}, "B 2p": {"electrons_per_atom": 2.5, "centre_eV": -4.9, "lower_mark_eV": -9.7, "upper_mark_eV": -2.1}}, "states_at_the_fermi_level_per_eV_per_atom": 0.25, "mean_states_per_eV_per_atom_in_ranges_from_the_fermi_level": {"−1.5 to 0 eV": 0.18, "−0.3 to 0 eV": 0.24, "0 to 0.3 eV": 0.3, "0 to 1.5 eV": 0.26}, "shares_at_the_fermi_level_percent": {"Re 5d": 56, "B 2p": 21, "Gd 5d": 15, "Gd 4f": 4, "the rest": 3}, "states_at_the_fermi_level_per_eV_per_atom_of_its_element": {"Gd 5d": 0.23, "Gd 4f": 0.066, "Re 5d": 0.83, "B 2p": 0.078}}, "ground_state": {"method": "r²SCAN", "program": "our DFT code", "energy_above_hull_meV_per_atom": 0, "magnetic_order": "antiferromagnetic", "kind_of_order_is_decided_in_this_method": false}, "notes_on_the_results": {"notes": ["Within 1.5 eV of the Fermi level the density of states, per eV and atom and averaged over about 0.1 eV, is highest (0.50) at the lower end of that range. Unaveraged, it is under 0.002, as in a gap or a very light band, from about −0.98 to −0.73 eV.", "The remaining notes are on the crystal's structure and ground state.", "The magnetic order is undecided, since the lowest states are too close to rank with confidence."]}, "run_times": {"this_property": ["Our DFT code, r²SCAN single point with density of states (48 atoms, 90 k-points, 594-point k-mesh for the density of states, spin-polarised): 5.2 min on 16 vCPUs (AMD EPYC)."]}}